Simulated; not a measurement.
{"formula": "NaHg2F6", "space_group": "C2/m", "property": "relaxed structure and formation energy", "method": {"name": "r²SCAN+rVV10", "program": "dft", "known_error": "On layered crystals in our tests, it missed measured formation enthalpies by 0.08 eV per atom and volumes by 1.9% on average; but in 131 F-rich crystals, r²SCAN+rVV10, mostly without a U, made every volume smaller than the measured one, by 6% on average. Its competing phases and elements may have used any of our builds. Put on one zero, their energies agreed within 0.13 meV per atom in nine of ten, but about one magnetic run in fifty ended in another state."}, "notes": ["The values with spin–orbit coupling rest on a further run, with no atom moved and the spins started along c. All the others leave it out.", "The hull is built from a list of measured and predicted phases of these elements, in the same method. Most of those were relaxed by a learned potential and then loosely by DFT, which in a few left the potential's cell as it was.", "The states at the Fermi level are averaged over about 0.1 eV.", "A label such as F1 counts that element's sites, in the structure's order.", "The formation energy is relative to bcc Na, solid Hg and F₂ molecules.", "Without a U, r²SCAN+rVV10 can turn an insulating oxide or halide with moments into a metal.", "r²SCAN+rVV10 can give a metal moments that are too large, or that the real one lacks, and can choose the wrong order."], "caution": "Some of these results are doubtful; see the notes after them.", "structure": {"cell": {"a": 11.136, "b": 4.344, "c": 7.021, "beta": 122.11}, "sites": [["Na", "2a", 0, 0, 0], ["Hg", "4i", 0.1922, 0, 0.6514], ["F", "4i", 0.0186, 0, 0.3262], ["F", "4i", 0.2822, 0, 0.3591], ["F", "4i", 0.3678, 0, 0.964]], "relaxed_in": "r²SCAN+rVV10", "before_relaxation": {"source": "a calculated one from the Alexandria database", "space_group": "C2/m", "cell": {"a": 11.781, "b": 4.446, "c": 7.402, "beta": 123.13}, "sites": [["Na", "2a", 0, 0, 0], ["Hg", "4i", 0.1841, 0, 0.6286], ["F", "4i", 0.0061, 0, 0.3155], ["F", "4i", 0.2886, 0, 0.3798], ["F", "4i", 0.366, 0, 0.9238]]}}, "values": {"formation_energy_eV_per_atom": -1.74, "energy_above_hull_meV_per_atom": 108, "cohesive_energy_eV_per_atom": 2.62, "band_gap_eV": 0.0, "states_at_fermi_level_per_eV_per_atom": 0.35, "unenhanced_sommerfeld_coefficient_mJ_per_K2_per_mol_of_atoms": 0.81, "density_g_per_cm3": 6.21, "volume_Å3_per_atom": 15.98, "magnetic_order": "antiferromagnetic", "kind_of_order_is_decided_in_this_method": false, "net_moment_μB_per_formula_unit": 0.0, "formation_energy_with_spin_orbit_eV_per_atom": -1.741, "band_gap_with_spin_orbit_eV": 0.0, "states_at_fermi_level_with_spin_orbit_per_eV_per_atom": 0.35, "dimensions_of_bonding": 3, "is_polar": false, "nearest_neighbours_Å": {"Hg–F": 2.02, "Na–F": 2.19}, "neighbours": {"Na": "8 F (2 at 2.19, 4 at 2.56 and 2 at 2.79 Å, the nearest two 180° apart) [distorted NaF₈ cube]", "Hg": "6 F at 2.02 to 2.72 Å", "F1": "2 Hg at 2.06 and 2.43 Å and 1 Na at 2.19 Å", "F2": "3 Hg (2 at 2.20 and 1 at 2.72 Å, the nearest two 163° apart) and 1 Na at 2.79 Å", "F3": "1 Hg at 2.02 Å and 2 Na at 2.56 Å"}, "shortest_distances_of_other_pairs_Å": {"Hg–Hg": 3.63, "Na–Hg": 3.68}, "lowest_mixture_of_other_formulas": [{"formula": "NaHgF4", "space_group": "I4/mcm", "share_of_atoms": 0.667, "formation_energy_eV_per_atom": -1.94, "structure_is_by_analogy": true}, {"formula": "HgF2", "space_group": "Pnma", "share_of_atoms": 0.333, "formation_energy_eV_per_atom": -1.662, "structure_is_from": "the Materials Project"}], "energy_above_that_mixture_meV_per_atom": 108}, "notes_on_the_results": {"notes": ["DFT reaches this structure both by itself and after a learned potential has taken the relaxation's first steps. No distortion of lower symmetry was looked for, except any that an order of spins or orbitals brings, so the crystal may be unstable against one.", "Through its 8 F, Na shares edges with 2 Na and 6 Hg, and corners with 2 Hg. Through its 6 F, Hg shares edges with 3 Na and 3 Hg, and corners with 1 Na and 2 Hg (Hg–F–Hg 163°).", "Another structure of this formula, one from Alexandria in space group Pnnm, lies 15 meV per atom below the crystal. That structure has a formation energy of −1.754 eV per atom and 14.9 Å³ per atom, and is listed with 18 atoms in its primitive cell. On its own mesh of k-points, that structure's gap is 0.3 eV in r²SCAN+rVV10 (a full calculation may find another magnetic order, and a gap that differs by about 1 eV).", "The HgF₂ in the mixture lies 8 meV per atom below a measured form, which is in space group Fm-3m (COD 1010580).", "The magnetic order is undecided, since the lowest states are too close to rank with confidence."]}, "run_times": {"relaxation_and_ground_state": ["The learned potential PET-MAD, first guess at the structure, which DFT may not use (9 atoms): 8 s on 4 vCPUs (AMD EPYC).", "r²SCAN+rVV10 single point, 7 runs (9 atoms): from 7 s (192 k-points, light settings) to 13 s (240 k-points, light settings) on 4 vCPUs (Intel Xeon), summing to 70 s.", "r²SCAN+rVV10 single point, 24 runs (spin-polarised, light settings): from 5 s (9 atoms, 192 k-points) to 23 s (9 atoms, 240 k-points) on 16 vCPUs, summing to 4.3 min.", "r²SCAN+rVV10 relaxation, 10 runs: from 11 s (9 atoms, 672 k-points, 2 steps) to 93 s (18 atoms, 336 k-points, spin-polarised, 8 steps) on 16 vCPUs (Intel Xeon), summing to 6.3 min.", "r²SCAN+rVV10 single point with band energies (18 atoms, 336 k-points, bands at 234 k-points, spin-polarised): 24 s on 16 vCPUs (AMD EPYC).", "r²SCAN+rVV10 single point with density of states (18 atoms, 72 k-points, 576-point k-mesh for the density of states, spin-polarised): 22 s on 16 vCPUs (Intel Xeon).", "r²SCAN+rVV10+SOC single point with density of states (18 atoms, 72 k-points, 576-point k-mesh for the density of states): 69 s on 16 vCPUs (AMD EPYC).", "Together these used 3.4 vCPU-hours."]}}